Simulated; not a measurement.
{"property": "formation energy and charge levels of a defect in a 2D semiconductor or insulator", "host": "monolayer h-BN (honeycomb)", "formula": "BN", "defect": "C on a site of N beside C on a site of N", "symbol": "C_N–C_N", "series": ["Atoms on a site of N, beside another of the same, in monolayer h-BN, with what is put in changing", "Monolayers with C on the site of an anion beside C on the site of an anion, with the host changing"], "method": "Plane-wave PAW DFT in our DFT code, on a free-standing monolayer that repeats only in its plane, with no symmetry and no vibrations. r²SCAN+rVV10 made 77 rough relaxations in a cell of 50 sites at one k-point, from different sites, remade bonds, random moves and net spins, and from the lowest neutral shapes among 120 relaxations in a learned potential. The search had no starts from the learned potential PET-MAD. In 3,051 other cases its starts gave a neutral form over 0.1 eV (4% of a typical gap) below the other first starts' in 1.0%, and such a form of another defect in 2.4%. That test covered only neutral states. r²SCAN+rVV10 relaxed the lowest few at each charge in the main cell of 162 sites at Γ, and HSE06, which has no dispersion here, relaxed the lowest few of those, and each charge's shape at the next. r²SCAN+rVV10 also tried HSE06's lowest. rev-vdW-DF2 relaxed only r²SCAN+rVV10's lowest, or failing that HSE06's. Each of these three functionals has its own lattice, which is held. Forces were brought under 0.025 eV/Å. The charges from −2 to +2 were tried. The screened hybrid is a single point on HSE06's structure. It is r²SCAN with a share of exact exchange that follows the sheet's calculated screening, from 18% at short range to 100% at long range. Spin–orbit coupling is only in the values that name it, which are single points with any moment along the normal. Each listed charge's lowest state in the main cell was tested by our DFT code's search for lower electronic states. A charged cell is corrected to a lone defect by our own form of the dielectric-slab correction (after Komsa and others, Phys. Rev. X 4, 031044), with r²SCAN+rVV10's static polarisabilities and the far atoms' potentials.", "lab_check_and_known_error": "This kind missed its lab check for levels, sites and ionisation energies, and passed it for the type of doping. The levels were measured by tunnelling in Mo and W dichalcogenides on substrates, while these sheets are free, and are themselves uncertain by 0.1 to 0.35 eV. With spin–orbit shifts added, HSE06's one-electron levels missed 21 measured depths by 0.30 eV on average (14% of the gap, against a mark of 10%), mostly by being shallower, and ordered 87% of clearly different pairs rightly. Its charge transition levels missed 12 by 0.29 eV (15%), the screened hybrid's by 0.27 (14%), and both ordered only 55% rightly. HSE06 had the measured type of doping in 24 of 26 cases, and the site, shape or spin in 10 of 14, some of them measured on thicker crystals, and two hosts' ionisation energies missed by 3% on average. Before doubtful measurements were set aside those were 25 of 29, 10 of 15 and, for three hosts, 6%. No formation energy was checked against a measurement. In r²SCAN+rVV10, and mostly in Mo and W dichalcogenides, a cell about twice as large moved formation energies and levels by 0.02 eV on average (under 1% of the mean energy or gap), though a shallow carrier's can move by 0.2. In that functional VASP repeated 49 formation energies to 0.02 eV on average (0.7% of their mean size), and 99 levels to under 0.01 eV (0.3% of the gap). In 59 cases from across this kind, a search with three times the starts found an HSE06 state that was over 0.1 eV lower (4% of a typical gap) at 10 of 195 charges, by up to 0.85 eV, though at none in a Mo or W dichalcogenide.", "definitions": "A defect counts as named while its guests stay near their sites and no other atom leaves its own by most of a bond. Other defects of the same atoms, such as swaps, weren't searched in full. Charge transition levels are thermodynamic, between the lowest shapes and spins found at each charge, and include the weakly screened energy of charging a sheet in vacuum. Of the band gaps, only the screened hybrid's and G₀W₀'s have that energy too, so a level just beyond another method's edge (a negative depth) can be inside a free sheet's gap. The screened hybrid's depths can be a few tenths of an eV too large, as its gap is mostly wider than G₀W₀'s and lacks spin–orbit coupling. A substrate or a dielectric would narrow the gap, and make donors and acceptors shallower. A carrier spreads over the cell if its mean weight on the outer half of the atoms is over 60% of that on all. A charge that is only such a carrier isn't counted, and a method that doesn't hold a charge has no value for its levels. A defect that is positive at mid-gap acts as a donor, and one that is negative as an acceptor, while a neutral one may still be a deep trap. There two charges are given where a level lies within 0.1 eV, and a neutral defect's spread carrier counts as given up. The screening length is 2π times the in-plane polarisability. One-electron levels are Kohn–Sham eigenvalues above that method's valence band, aligned by the far atoms with no charge correction. They're among the ten bands on either side of the last filled one, less those that spread over the cell. Without spin or spin–orbit coupling each holds two electrons. HSE06's solid reservoirs have r²SCAN+rVV10's cells, which are scaled to its own minimum unless they hold layers, chains or molecules. In a limit that is rich in one of the host's elements, the monolayer sets the other's, and no further compound is considered. A method in which the monolayer is unstable against its elements has no such limits. Heights count from the bent sheet, and nearest atoms are in Å from the defect's middle, with z along the normal. Moments are Hirshfeld's. A small v is a vacancy.", "notes": ["The bottom of this sheet's conduction band is a weakly bound state near the vacuum level, so depths from it are less sure.", "C_N–C_N(+1) bends or strains the whole cell, so its energy depends on the cell's size.", "C_N–C_N(0) has opposed moments in HSE06, which favours them, so it may be a broken-symmetry stand-in for the true spin state. Its largest moment is 0.5 μB there, and 0.4 in r²SCAN+rVV10.", "C_N–C_N(-1) bends or strains the whole cell, so its energy depends on the cell's size.", "C_N–C_N(-2) bends or strains the whole cell, so its energy depends on the cell's size.", "In HSE06 the level to the charge +2 lies well inside the valence band, and isn't listed.", "In HSE06 the charge -2 is stable over less than 0.15 eV, which is within the method's error."], "host_values": {"lattice_constants_Å": {"HSE06": [2.495], "r²SCAN+rVV10": [2.499], "rev-vdW-DF2": [2.509]}, "bonds_in_HSE06_Å": {"B–N": [1.44]}, "band_gap_eV": {"HSE06": 5.67, "screened hybrid": 7.72, "r²SCAN+rVV10": 5.21, "rev-vdW-DF2": 4.36, "r²SCAN+rVV10 with spin–orbit coupling": 5.21, "G₀W₀ from r²SCAN, on HSE06's structure": 7.34}, "valence_band_from_the_vacuum_eV": {"HSE06": -6.57, "screened hybrid": -7.85, "r²SCAN+rVV10": -6.04, "rev-vdW-DF2": -5.97, "r²SCAN+rVV10 with spin–orbit coupling": -6.04}, "static_screening_length_in_r²SCAN+rVV10_Å": 8.6, "formation_energy_eV_per_formula_unit": {"HSE06": -2.67, "r²SCAN+rVV10": -2.69, "rev-vdW-DF2": -2.55}}, "formation_energy_when_neutral_eV": {"caution": "Some of these results are doubtful; see the notes after them.", "from graphite and N₂ gas": {"HSE06": 8.76, "r²SCAN+rVV10": 8.89, "rev-vdW-DF2": 8.57}, "on the two limits": "They are lower bounds, since a guest's own compounds with the host's elements may form first, which can raise them by several eV.", "B-rich, with C from graphite": {"HSE06": 3.42, "r²SCAN+rVV10": 3.51, "rev-vdW-DF2": 3.47}, "N-rich, with C from graphite": {"HSE06": 8.76, "r²SCAN+rVV10": 8.89, "rev-vdW-DF2": 8.57}, "notes_on_the_results": {"caution": ["The defect bends or strains the whole cell, so its energies depend on the cell's size, and a substrate would change them."]}}, "energy_to_part_it_into_its_two_neutral_defects_eV": {"HSE06": 0.06, "r²SCAN+rVV10": 0.06, "rev-vdW-DF2": 0.17}, "charge_with_the_Fermi_level_at_mid_gap": {"HSE06": "0 or -1", "screened hybrid": "0", "r²SCAN+rVV10": "-1", "rev-vdW-DF2": "-1"}, "charges_stable_within_the_gap": {"HSE06": [0, -1, -2], "screened hybrid": [1, 0, -1, -2]}, "charge_transition_levels": [{"transition": "(+1/0)", "from_the_vacuum_eV": {"HSE06": -6.99, "screened hybrid": -7.38, "r²SCAN+rVV10": -6.66, "rev-vdW-DF2": -6.46, "r²SCAN+rVV10 with spin–orbit coupling": -6.66}, "above_the_valence_band_eV": {"HSE06": -0.43, "screened hybrid": 0.46, "r²SCAN+rVV10": -0.61, "rev-vdW-DF2": -0.49, "r²SCAN+rVV10 with spin–orbit coupling": -0.61}, "below_the_conduction_band_eV": {"HSE06": 6.09, "screened hybrid": 7.26, "r²SCAN+rVV10": 5.82, "rev-vdW-DF2": 4.85, "r²SCAN+rVV10 with spin–orbit coupling": 5.82}}, {"transition": "(0/-1)", "from_the_vacuum_eV": {"HSE06": -3.69, "screened hybrid": -3.68, "r²SCAN+rVV10": -3.7, "rev-vdW-DF2": -3.9, "r²SCAN+rVV10 with spin–orbit coupling": -3.7}, "above_the_valence_band_eV": {"HSE06": 2.88, "screened hybrid": 4.17, "r²SCAN+rVV10": 2.34, "rev-vdW-DF2": 2.07, "r²SCAN+rVV10 with spin–orbit coupling": 2.34}, "below_the_conduction_band_eV": {"HSE06": 2.79, "screened hybrid": 3.55, "r²SCAN+rVV10": 2.86, "rev-vdW-DF2": 2.29, "r²SCAN+rVV10 with spin–orbit coupling": 2.86}}, {"transition": "(-1/-2)", "from_the_vacuum_eV": {"HSE06": -0.91, "screened hybrid": -0.92, "r²SCAN+rVV10": -0.91, "rev-vdW-DF2": -1.2, "r²SCAN+rVV10 with spin–orbit coupling": -0.91}, "above_the_valence_band_eV": {"HSE06": 5.66, "screened hybrid": 6.93, "r²SCAN+rVV10": 5.13, "rev-vdW-DF2": 4.77, "r²SCAN+rVV10 with spin–orbit coupling": 5.13}, "below_the_conduction_band_eV": {"HSE06": 0.01, "screened hybrid": 0.79, "r²SCAN+rVV10": 0.07, "rev-vdW-DF2": -0.41, "r²SCAN+rVV10 with spin–orbit coupling": 0.07}}], "agreement_of_the_methods": "HSE06, r²SCAN+rVV10 and rev-vdW-DF2 agree on the sign of the formation energy from the elements, and span 0.32 eV, or 4% of the largest. HSE06, screened hybrid, r²SCAN+rVV10 and rev-vdW-DF2 disagree on its charge at mid-gap, though a level lies close to there. From the vacuum, the 4 functionals' (+1/0) levels span 0.92 eV, or 16% of HSE06's gap. From the vacuum, the 4 functionals' (0/-1) levels span 0.22 eV, or 4% of HSE06's gap. From the vacuum, the 4 functionals' (-1/-2) levels span 0.29 eV, or 5% of HSE06's gap.", "states": [{"charge": 1, "method": "HSE06", "net_spin_μB": 1, "structure": "One C lies 0.15 Å along the normal from a site of N, with 3 B at 1.51 and 1.54 (×2) Å. One C lies 0.15 Å along the normal from a site of N, with 3 B at 1.51 and 1.54 (×2) Å. The two sites are 2.50 Å apart. The sheet bends by 0.6 Å across the cell. The C and the other C are 2.55 Å apart.", "largest_moments_μB": ["C 0.24", "C 0.24", "N 0.13", "B 0.09", "N 0.09"], "Bader_charges_e": ["C -1.95", "C -1.95"], "one_electron_levels_in_the_gap_eV": {"HSE06": ["0.45: up, empty, 51% on C, 29% on N, 20% on B", "5.66: up, empty, 61% on B, 31% on N, 8% on C", "0.55: down, empty, 38% on C, 37% on N, 25% on B", "1.45: down, empty, 54% on C, 28% on B, 18% on N"], "r²SCAN+rVV10 with spin–orbit coupling": ["0.14: empty", "0.33: empty", "1.17: empty"]}, "charge_correction_eV": 0.86, "nearest_atoms": ["C 0.64 -1.10 -0.64", "C -0.64 1.10 -0.64", "B -0.69 -0.40 -0.74", "B -1.95 1.86 -0.46", "B 0.64 -2.62 -0.46", "B 1.96 -0.32 -0.53", "B 0.71 1.85 -0.53", "N -1.90 3.28 -0.35", "N 1.89 -3.28 -0.35", "N -3.16 1.10 -0.42", "N -0.63 -3.28 -0.41", "N 3.16 -1.07 -0.40", "N 0.66 3.27 -0.40", "N -1.92 -1.11 -0.61", "N 1.94 1.12 -0.50", "B -0.62 3.98 -0.34", "B 3.14 -2.53 -0.33", "B -1.89 -2.56 -0.46", "B -3.16 -0.35 -0.46"]}, {"charge": 0, "method": "HSE06", "net_spin_μB": 0, "structure": "One C lies 0.18 Å along the normal from a site of N, with 3 B at 1.50 (×2) and 1.53 Å. One C lies 0.18 Å along the normal from a site of N, with 3 B at 1.50 (×2) and 1.53 Å. The two sites are 2.50 Å apart. The sheet bends by 0.6 Å across the cell. The C and the other C are 2.55 Å apart.", "largest_moments_μB": ["C 0.46", "C -0.46", "B 0.07", "B -0.07", "B 0.06", "B -0.06"], "Bader_charges_e": ["C -2.11", "C -2.11"], "one_electron_levels_in_the_gap_eV": {"HSE06": ["0.20: up, filled, 58% on N, 26% on C, 17% on B", "2.43: up, empty, 50% on C, 35% on B, 16% on N", "0.20: down, filled, 58% on N, 26% on C, 17% on B", "2.43: down, empty, 50% on C, 35% on B, 16% on N"], "r²SCAN+rVV10 with spin–orbit coupling": ["0.15 (×2): filled", "1.63 (×2): empty"]}, "nearest_atoms": ["C 0.64 -1.10 -0.72", "C -0.64 1.10 -0.72", "B -0.68 -0.40 -0.77", "B 0.64 -2.61 -0.53", "B -1.94 1.85 -0.53", "B 1.95 -0.32 -0.60", "B 0.70 1.84 -0.60", "N -1.89 3.28 -0.39", "N 1.89 -3.28 -0.39", "N -3.16 1.10 -0.46", "N -0.63 -3.28 -0.46", "N 3.16 -1.07 -0.45", "N 0.66 3.27 -0.45", "N -1.92 -1.11 -0.64", "N 1.95 1.13 -0.57", "B 3.13 -2.52 -0.37", "B -0.62 3.97 -0.37", "B -1.88 -2.54 -0.49", "B -3.15 -0.36 -0.49"], "next_states_found": [{"higher_by_eV": {"HSE06": 0.18}, "net_spin_μB": 2, "structure": "One C lies 0.21 Å along the normal and 0.05 Å sideways from a site of N, with 3 B at 1.52 Å. One C lies 0.21 Å along the normal and 0.05 Å sideways from a site of N, with 3 B at 1.52 Å. The two sites are 2.50 Å apart. The sheet bends by 0.6 Å across the cell. The C and the other C are 2.59 Å apart."}]}, {"charge": -1, "method": "HSE06", "net_spin_μB": 1, "structure": "One C lies 0.21 Å along the normal from a site of N, with 3 B at 1.49 (×2) and 1.51 Å. One C lies 0.21 Å along the normal from a site of N, with 3 B at 1.49 (×2) and 1.51 Å. The two sites are 2.50 Å apart. The sheet bends by 0.7 Å across the cell. The C and the other C are 2.55 Å apart.", "largest_moments_μB": ["C 0.28", "C 0.28", "B 0.07", "B 0.07", "B 0.06", "B 0.06"], "Bader_charges_e": ["C -2.36", "C -2.36"], "one_electron_levels_in_the_gap_eV": {"HSE06": ["0.06: up, filled, 37% on N, 35% on B, 28% on C", "0.19: up, filled, 82% on N, 15% on B", "0.68: up, filled, 44% on C, 40% on B, 16% on N", "1.25: up, filled, 39% on C, 34% on N, 26% on B", "2.03: up, filled, 54% on C, 30% on B, 17% on N", "0.16: down, filled, 37% on B, 33% on N, 30% on C", "0.25: down, filled, 83% on N, 15% on B", "0.80: down, filled, 45% on C, 40% on B, 15% on N", "2.07: down, filled, 43% on C, 35% on B, 22% on N", "3.63: down, empty, 49% on C, 38% on B, 12% on N"], "r²SCAN+rVV10 with spin–orbit coupling": ["0.19: filled", "0.25 (×2): filled", "0.35: filled", "0.85: filled", "0.96: filled", "1.15: filled", "1.80: filled", "1.83: filled", "2.88: empty"]}, "charge_correction_eV": 0.91, "nearest_atoms": ["C 0.64 -1.10 -0.86", "C -0.64 1.10 -0.86", "B -0.66 -0.38 -0.88", "B 0.63 -2.58 -0.64", "B -1.91 1.84 -0.64", "B 1.92 -0.33 -0.73", "B 0.68 1.83 -0.73", "N -1.89 3.28 -0.47", "N 1.90 -3.28 -0.48", "N -3.16 1.09 -0.55", "N -0.64 -3.28 -0.55", "N 3.16 -1.07 -0.54", "N 0.65 3.28 -0.54", "N -1.93 -1.12 -0.73", "N 1.95 1.13 -0.70", "B 3.13 -2.52 -0.45", "B -0.62 3.96 -0.44", "B -1.89 -2.53 -0.57", "B -3.14 -0.37 -0.57"]}, {"charge": -2, "method": "HSE06", "net_spin_μB": 0, "structure": "One C lies 0.31 Å along the normal and 0.05 Å sideways from a site of N, with 3 B at 1.46, 1.48 and 1.50 Å. One C lies 0.32 Å along the normal and 0.05 Å sideways from a site of N, with 3 B at 1.46, 1.48 and 1.50 Å. The two sites are 2.50 Å apart. The sheet bends by 0.9 Å across the cell. The C and the other C are 2.61 Å apart.", "Bader_charges_e": ["C -2.62", "C -2.62"], "one_electron_levels_in_the_gap_eV": {"HSE06": ["0.11: filled, 81% on N, 18% on B", "0.20: filled, 74% on N, 21% on B, 6% on C", "0.42: filled, 40% on N, 34% on B, 26% on C", "0.59 (×2): filled, 74% on N, 22% on B", "0.82: filled, 81% on N, 18% on B", "1.33: filled, 39% on B, 34% on C, 27% on N", "1.97: filled, 46% on C, 41% on B, 13% on N", "2.74: filled, 43% on C, 35% on B, 22% on N", "3.65: filled, 50% on C, 38% on B, 12% on N"], "r²SCAN+rVV10 with spin–orbit coupling": ["0.13 (×2): filled", "0.23 (×2): filled", "0.50 (×2): filled", "0.62 (×2): filled", "0.65 (×2): filled", "0.82 (×2): filled", "1.47 (×2): filled", "2.08 (×2): filled", "2.57 (×2): filled", "3.41 (×2): filled"]}, "charge_correction_eV": 3.64, "nearest_atoms": ["C 0.65 -1.13 -1.08", "C -0.65 1.13 -1.08", "B 0.64 -2.55 -0.78", "B -1.89 1.83 -0.78", "B 1.90 -0.36 -0.89", "B 0.64 1.82 -0.88", "B -0.64 -0.37 -1.06", "N -1.89 3.29 -0.53", "N 1.90 -3.28 -0.54", "N -3.16 1.09 -0.63", "N -0.64 -3.29 -0.63", "N 3.17 -1.09 -0.63", "N 0.64 3.29 -0.62", "N -1.93 -1.11 -0.84", "N 1.93 1.12 -0.82", "B 3.12 -2.52 -0.50", "B -0.62 3.96 -0.50", "B -1.87 -2.53 -0.66", "B -3.12 -0.36 -0.65"]}], "lowest_neutral_shapes_of_the_search": [{"method": "r²SCAN+rVV10, roughly, in the small cell", "above_the_lowest_eV": 0.0, "net_spin_μB": 0, "structure": "One C lies 0.10 Å along the normal from a site of N, with 3 B at 1.49 and 1.52 (×2) Å. One C lies 0.10 Å along the normal from a site of N, with 3 B at 1.49 and 1.52 (×2) Å. The two sites are 2.50 Å apart. The sheet bends by 0.3 Å across the cell. The C and the other C are 2.47 Å apart."}, {"method": "r²SCAN+rVV10, roughly, in the small cell", "above_the_lowest_eV": 2.45, "net_spin_μB": 0, "structure": "One B lies 0.07 Å along the normal and 0.83 Å sideways from a site of B, with 1 N at 1.46 Å, 1 C at 1.48 Å and 1 B at 1.71 Å. One C lies 0.25 Å along the normal and 0.24 Å sideways from a site of N, with 1 C at 1.37 Å and 2 B at 1.53 and 1.59 Å. One C lies 0.14 Å along the normal and 0.90 Å sideways from a site of B, with 1 C at 1.37 Å and 2 B at 1.48 and 1.62 Å. A site of N is empty, and around it B–B is 3.19 Å, against 2.50 Å in the perfect sheet. The sheet bends by 1.2 Å across the cell. The C and the other C are 1.38 Å apart."}], "run_times": ["r²SCAN+rVV10 single point in our DFT code (50 atoms): 9 s on 4 vCPUs (AMD EPYC).", "r²SCAN+rVV10 rough relaxations of the search, up to eight in turn, in our DFT code, 16 runs (50 atoms): 21 to 1,165 s each on 4 vCPUs (AMD EPYC 9755).", "relaxations with a learned potential, and not DFT (50 atoms): 6 s on one shared H100.", "r²SCAN+rVV10 single point in our DFT code, 7 runs (162 atoms): 28 to 145 s each on 16 vCPUs (AMD EPYC, AMD EPYC 9755).", "r²SCAN+rVV10 relaxation in our DFT code, 9 runs (162 atoms): 143 to 562 s each on 16 vCPUs (AMD EPYC 9755, Intel Xeon 6975P-C).", "HSE06 single point in our DFT code (162 atoms): 16 s on one H200.", "HSE06 relaxation in our DFT code, 8 runs (162 atoms): 13 to 21 s each on one H100.", "HSE06 search for a lower electronic state in our DFT code, 5 runs (162 atoms): 27 to 92 s each on one H100.", "r²SCAN+rVV10 search for a lower electronic state in our DFT code, 6 runs (162 atoms): 203 to 652 s each on 16 vCPUs (AMD EPYC 9755, Intel Xeon 6975P-C).", "screened hybrid single point in our DFT code (162 atoms): 33 s on one H200.", "screened hybrid single point with a search for a lower electronic state in our DFT code, 5 runs (162 atoms): 44 to 90 s each on one H100.", "rev-vdW-DF2 single point in our DFT code (162 atoms): 27 s on 16 vCPUs (AMD EPYC).", "rev-vdW-DF2 relaxation with a search for a lower electronic state in our DFT code, 5 runs (162 atoms): 118 to 449 s each on 16 vCPUs (AMD EPYC 9755).", "r²SCAN+rVV10 spin–orbit single point in our DFT code (162 atoms): 14 s on one H200.", "r²SCAN+rVV10 spin–orbit single point with a search for a lower electronic state in our DFT code, 5 runs (162 atoms): 11 to 25 s each on one H100."]}